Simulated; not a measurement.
{"fragment": "Ni(EtCp)2", "formula": "NiC14H18", "covered_by": "Ni*, 12 in the cell, or 7.8 a nm²", "abbreviations": {"EtCp": "ethylcyclopentadienyl, C7H9"}, "face": "NiSi(111)", "about": "Part of a network of reactions for the thermal atomic layer deposition of NiSi on itself. The slab was cut from the crystal at rev-vdW-DF2's lattice (a = 5.156, b = 3.364, c = 5.600 Å), and is 8.2 Å thick, with its lowest 57% of atoms held and Ni and Si outermost. In rev-vdW-DF2 it had the lowest surface energy, by only 1 to 3%, of 39 endings of 9 low-index faces that aren't polar, each in its smallest cell, at chemical potentials midway between those of the film's equilibria with its two neighbouring solids. In rev-vdW-DF2's tests of this slab with Cl, CO and an adatom, a finer k-mesh than the energies' moved an energy of adsorption by up to 0.01 eV (0.8%), a wider cell (where the site was the same) by 0.009 eV (0.7%), and more held layers by 0.03 eV (2.3%), where the percentages are of those energies' mean size.", "method": "Plane-wave PAW DFT in our DFT code. rev-vdW-DF2 made the structures and vibrations, from starts that learned potentials proposed, and r²SCAN+rVV10, optB88-vdW and RPBE are single points on those structures. optB88-vdW is close kin to rev-vdW-DF2, so their agreement shows little. RPBE has no dispersion, so it binds large fragments too weakly, to the slab and to each other. A star marks what is adsorbed. Energies are electronic, with no zero-point energy unless they say so. PET-MAD ran with D3 dispersion. The slab is Ni56Si64, with its lowest 68 atoms held, in a cell of 1.54 nm² by 30 Å, with a dipole correction. Its k-mesh is 2×2 shifted for structures and 3×3 shifted for energies, which are extrapolated from a Gaussian smearing of 0.2 eV. Each energy had a search for lower electronic states. rev-vdW-DF2's also tested for a magnet, and the other methods have spin only where it found one. But r²SCAN+rVV10, which favours magnets, was tried with spin on this layer in any case. In a bond or a structure the slab's atoms are marked (s) and the layer's (l), and z is from the slab's highest atom under the layer alone. Atoms count as bonded within 1.22 times the sum of their covalent radii plus 0.1 Å, and hollows of different stacking aren't told apart. Wavenumbers are with the slab held still, so by the reduced mass the stretch of a bond to one of its atoms is too low, by up to about half where that atom is much the lighter. The layer is held still too, so the stretch of a heavy atom's bond to one of its light atoms can be several times too low. The layer serves as the surface. Its atoms stay near their places in the lowest arrangement found in which all touch the slab, and none of the slab's moves by over about 1.8 Å. Each energy is taken against that layer alone. Whatever the equation names is added to the whole layer. Whether such a layer would form, or last at a process's temperature, isn't tested here.", "the_layer_alone_in_rev-vdW-DF2": {"copies_by_their_bonds": {"Ni to 4 Ni and 4 Si": 4, "Ni to 1 Ni and 4 Si": 4, "Ni to 2 Ni and 3 Si": 4}, "contacts_of_bonding_length_between_copies": {"Ni–Ni": 12}, "it_rebuilds_the_face": "It moves atoms of the slab by up to about 1.1 Å."}, "known_errors": ["Against 9 binding energies of H, O and small molecules on Ru, Rh and Ir, derived from measurements, the mean absolute error was 0.33 eV (29% of the mean size) in rev-vdW-DF2, 0.49 (43%) in r²SCAN+rVV10, 0.33 (29%) in optB88-vdW and 0.29 (25%) in RPBE. In rev-vdW-DF2, all of them were too strong. RPBE's error is mostly that of NH₃ and two alkanes, which it binds too weakly or not at all. In rev-vdW-DF2, 7 differences between them of over 0.2 eV (0.61 on average) were 25% off, and 100% had the right sign. So rev-vdW-DF2 missed our pass mark (0.2 eV and 25%, with differences under 50% off and 85% right in sign). Trends between faces are barely tested. No measured case had a halogen, a precursor or a large ligand, or was on Mo or a compound.", "In all 26 whole reactions that were checked against tabulated enthalpies (of metal halides, carbonyls and RuO₄), all four methods put the way from the gaseous precursor to the film too far uphill, by a mean 1.6 to 1.9 eV a molecule (47% to 57% of the mean size). Their spread doesn't show this error, and how it's shared among the steps is unknown.", "That check is of clean faces. Among spectators only two values were checked, water's binding among O on Ru and CO's barrier to burning among O on Rh (with 0.44 of a layer, against the measured 0.5), and the mean absolute error was 0.18 eV (20% of the mean size) in rev-vdW-DF2, 0.33 (37%) in r²SCAN+rVV10, 0.18 (21%) in optB88-vdW and 0.27 (30%) in RPBE. These are too few for a pass.", "A lower arrangement may exist. A fragment that is no step's reactant has seldom had such a start.", "Of 161 random states and tops on covered faces, a search twice as long from another seed found one lower by over 0.1 eV for 29 (18%), by 1.12 eV at most, and only a higher one for 25. It found one for 1 of the 2 that had none.", "In 14 random cases with no spin in the narrower cells, VASP's r²SCAN+rVV10 gave the saddles' heights over their two ends within 0.008 eV of this program's on average (1.0% of their mean size), and 0.04 eV at worst."], "search": "The learned potential PET-MAD relaxed 112 starts, and then 96 changes to the lowest. The starts brought the free molecule down onto the layer, so a lower form may lie behind a barrier. Another learned potential relaxed the lowest again, with more starts. DFT relaxed 4 of the proposed structures.", "reaction": "Ni(EtCp)2(g) → Ni(EtCp)2*", "its_energy_eV": {"covered": {"rev-vdW-DF2": -2.68, "r²SCAN+rVV10": -2.6, "optB88-vdW": -2.7, "RPBE": -0.06, "range": "2.64 eV, 131% of their mean size (0.10 eV without RPBE)", "signs": "agree"}, "clean": {"rev-vdW-DF2": -2.15, "r²SCAN+rVV10": -2.03, "optB88-vdW": -2.21, "RPBE": -0.59}}, "rise_from_the_clean_face_eV": {"rev-vdW-DF2": -0.53, "r²SCAN+rVV10": -0.57, "optB88-vdW": -0.49, "RPBE": 0.54, "range": "1.11 eV, 208% of their mean size (0.08 eV without RPBE)", "signs": "differ, but only by RPBE's"}, "in_rev-vdW-DF2": {"bonded": "Ni to 1 Ni and 2 Si; C to 1 Ni (×4)", "bonded_on_the_clean_face": "C to 1 Si (×2)", "bonds_to_the_slab_Å": {"Ni1–Si(s)": [2.44, 2.44], "Ni1–Ni(l)": [2.7], "C25–Ni(l)": [2.15], "C26–Ni(l)": [2.19], "C28–Ni(l)": [2.12], "C30–Ni(l)": [2.09]}, "own_bonds_Å": {"C2–C6": 1.53, "Ni1–C9": 2.23, "C6–C9": 1.5, "Ni1–C10": 2.17, "C9–C10": 1.41, "Ni1–C12": 2.12, "C10–C12": 1.43, "Ni1–C14": 2.21, "C12–C14": 1.43, "Ni1–C16": 2.23, "C9–C16": 1.46, "C14–C16": 1.4, "C18–C22": 1.52, "C22–C25": 1.51, "C25–C26": 1.4, "C26–C28": 1.48, "C28–C30": 1.41, "Ni1–C32": 2.04, "C25–C32": 1.47, "C30–C32": 1.49}, "bader_charge_e": -0.26, "bader_charges_e": {"Ni1": 0.27, "C2": 0.02, "C6": 0.07, "C9": -0.07, "C10": -0.1, "C12": -0.13, "C14": -0.09, "C16": -0.1, "C18": 0.02, "C22": 0.07, "C25": -0.1, "C26": -0.12, "C28": -0.12, "C30": -0.12, "C32": -0.12}, "work_function_eV": {"the_layer_alone": 4.9, "with_it": 3.97}, "wavenumbers_cm-1": "48 50 68 76 80 94 106 119 134 142 161 175 194 202 216 227 238 246 272 301 320 326 360 414 430 553 556 567 591 621 624 727 749 759 766 769 775 819 820 833 857 866 876 884 905 960 965 978 987 993 1027 1042 1045 1046 1051 1056 1062 1128 1177 1200 1213 1240 1243 1259 1288 1299 1336 1340 1349 1359 1366 1371 1401 1413 1422 1441 1445 1446 1452 1455 1474 2883 2906 2927 2930 2937 2937 2992 2999 3002 3009 3014 3049 3079 3088 3092 3109 3116 3141", "structure_Å": "Ni1 0.00 0.00 1.93; C2 -2.08 -3.03 3.48; H3 -2.43 -2.56 2.55; H4 -1.51 -3.93 3.20; H5 -2.96 -3.36 4.06; C6 -1.22 -2.06 4.30; H7 -0.85 -2.56 5.21; H8 -1.84 -1.23 4.67; C9 -0.04 -1.51 3.56; C10 0.54 -2.04 2.39; H11 0.19 -2.91 1.83; C12 1.70 -1.27 2.08; H13 2.38 -1.46 1.26; C14 1.87 -0.27 3.09; H15 2.67 0.47 3.12; C16 0.79 -0.40 3.98; H17 0.60 0.24 4.84; C18 -0.44 4.67 2.70; H19 -0.20 4.75 1.63; H20 0.31 5.26 3.25; H21 -1.42 5.14 2.87; C22 -0.42 3.22 3.16; H23 -0.60 3.17 4.25; H24 0.59 2.80 3.01; C25 -1.44 2.32 2.51; C26 -2.62 2.70 1.84; H27 -2.90 3.72 1.61; C28 -3.58 1.57 1.87; H29 -4.65 1.72 1.77; C30 -2.94 0.47 2.47; H31 -3.45 -0.37 2.94; C32 -1.58 0.90 2.87; H33 -1.34 0.67 3.92; Si(s) 1.19 1.31 0.24; Si(s) -0.99 -0.26 -0.28; Ni(l) -1.14 1.93 0.42; Ni(l) -3.16 0.07 0.43"}, "notes": ["Ni(EtCp)2* is bound differently on the clean face (C to 1 Si (×2)), so the two faces' values are of unlike states."], "doubts": ["Some of these results are doubtful; see the notes after them."], "notes_on_the_results": {"doubts": ["Ni(EtCp)2* has a ring that lies on the surface, and holds its Ni by only one carbon, so it's well on the way to splitting."]}, "run_times": ["a search for a fragment's layers with the learned potential PET-MAD (157 atoms): 8,563 s on 16 vCPUs (AMD EPYC).", "anneals by molecular dynamics, and relaxations with a learned potential, and not DFT (132 atoms): 110 s on one shared H100.", "relaxations with a learned potential, and not DFT, 2 runs (132 to 165 atoms): 2 to 48 s each on one shared H100.", "rev-vdW-DF2 relaxation of a slab in our DFT code, 8 runs (132 to 165 atoms): 207 to 2,652 s each on 16 vCPUs (AMD EPYC, Intel Xeon).", "rev-vdW-DF2 single point on a slab in our DFT code, with a search for lower electronic states, 4 runs (132 to 165 atoms): 88 to 1,918 s each on 16 vCPUs (AMD EPYC, Intel Xeon).", "a search for a fragment's poses with the learned potential PET-MAD (165 atoms): 2,635 s on 16 vCPUs (Intel Xeon).", "r²SCAN+rVV10 single point on a slab in our DFT code, with a search for lower electronic states, 2 runs (132 to 165 atoms): 435 to 962 s each on 16 vCPUs (AMD EPYC).", "optB88-vdW single point on a slab in our DFT code, with a search for lower electronic states, 2 runs (132 to 165 atoms): 191 to 240 s each on 16 vCPUs (Intel Xeon).", "RPBE single point on a slab in our DFT code, with a search for lower electronic states, 2 runs (132 to 165 atoms): 68 to 94 s each on 16 vCPUs (AMD EPYC).", "r²SCAN+rVV10 single point on a slab in our DFT code, with a search for lower electronic states, 2 runs (132 to 165 atoms): 434 to 581 s each on 32 vCPUs (AMD EPYC).", "rev-vdW-DF2 force constants of an adsorbate by finite differences in our DFT code, 6 runs (165 atoms): 1,085 to 4,104 s each on 16 vCPUs (AMD EPYC, Intel Xeon)."]}